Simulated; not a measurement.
{"material": "amorphous SiO₂/largely crystalline HfO₂ with an oxide layer of 75% Mg and 25% Pr", "family": "dipole layers between amorphous silica and largely crystalline hafnia", "design": {"dopant": "Mg", "codopant": "Pr", "share": 25}, "added_cations_1e14_per_cm2": {"Mg": 5.44, "Pr": 1.81}, "method": "Learned potentials made this structure. NEP89 quenched the two films, and PET-MAD relaxed them, and then, with every mass set to 25 u, melted the middle of the stack at 5000 K, held it at 3200 K for 4.5 ps, cooled it to 1400 K in 9 ps and then to 100 K, and relaxed it. r²SCAN in our DFT code at 500 eV (PAW, Γ point, dipole correction) then relaxed it for up to 12 steps, towards 0.12 eV/Å. Atoms tagged 0 stayed where the potentials put them, and those tagged 2 moved as one body. The undoped stacks' and crystalline oxides' values were calculated beforehand in our DFT code, with the same PAW files. A threshold shift is the vacuum step of a blank, which is the same stack with a layer of HfO₂, less this stack's. The learned potential is poor for open 4f shells, so it melted La in place of Pr, and only the DFT relaxation tells the two apart. There Pr is trivalent, with its 4f electrons held in the core, so their levels are left out of the gap.", "check_against_measurements": "This method missed its check: for six elements, differences between mean shifts were 0.32 V off, where 0.25 was allowed and predicting no change gives 0.44. That supports a large change's direction, and not its size. The other quantities are unchecked. No measured shift was compared for Pr.", "limits": "There is no silicon channel, gate metal or fixed charge, and the layer was put at the interface by hand. The potentials have no explicit long-range electrostatics. PET-MAD's energies favour large dipoles more than r²SCAN's do, so it probably exaggerates differences between layers. The slab's free faces can set its gap. The melt's height is fixed by an assumed volume for each oxide, which the added thickness mostly repeats.", "note": "This is one small glass. Its step scatters from glass to glass by 0.6 to 1.2 V, depending on the layer, so only the mean of many is a prediction. A state's shares are as our DFT code divides it among the atoms, and another division would give other shares.", "caution": "Some of these results are doubtful; see the notes after them.", "zero_of_the_shifts": "The blank only adds HfO₂ to HfO₂, which should shift nothing, yet its vacuum step lies 0.26 ± 0.05 V from that of the stack with no layer, for an unknown cause. So the zero of these shifts is unsure by about that much, and those from the blank were mostly more negative than the measured ones.", "threshold_shift_of_all_cells_V": {"mean": -0.412, "standard_error": 0.072, "cells": 128, "mean_from_the_stack_with_no_layer": -0.147}, "r2SCAN": {"vacuum_step_hafnia_less_silica_eV": -0.79, "slab_gap_eV": 4.344, "highest_filled_state_shares": {"O": 0.95, "Si": 0.0, "Hf": 0.04, "Mg": 0.0, "Pr": 0.0}, "lowest_empty_state_shares": {"O": 0.56, "Si": 0.04, "Hf": 0.22, "Mg": 0.07, "Pr": 0.12}, "threshold_shift_V": -0.794, "largest_force_left_eV_per_angstrom": 0.068, "dopants": {"Mg": {"effective_coordination_number": 4.32, "oxygen_bond_angstrom": 2.028, "share_of_its_oxygens_on_Si": 0.57, "share_of_its_oxygens_on_Hf": 0.43}, "Pr": {"effective_coordination_number": 4.57, "oxygen_bond_angstrom": 2.379, "share_of_its_oxygens_on_Si": 0.4, "share_of_its_oxygens_on_Hf": 0.6}}, "Si_O_Si_bridges": 42, "oxygens_on_one_Si": 12, "O_O_bonds": 0}, "structure_from_the_learned_potentials": {"cell_angstrom": [10.5, 10.5, 28.0], "elements": "O O Si O O O O Si O O O Si O O O Si O Si Si O O O O O O O Si O Si Si O O O Si O O Si O Si O Si O O O O Si O O Si O Si O O O O Si O O Si O O Si Si O O Si Si O Si Si O O O Hf O Hf O Hf Hf Hf Hf Hf O O O O O Hf O O O O O O O Hf O Hf O Hf O Hf O O Hf O Hf O Hf O O O Hf O O O O Hf O O O O O Hf O Hf Hf O O O Hf O Hf O O O O Hf O Hf O O O O O Mg Mg O O Pr Mg O Mg O O O Mg Pr O Mg O", "tags": "01110110011110011111010011011001010100000110011000001100011110110000110111122212122222121112121122212221112212111122212212121121121111112222212111111111111111111", "positions_angstrom": [[8.967, 6.445, 8.049], [6.799, 0.993, 14.986], [2.081, 3.755, 11.596], [5.018, 6.994, 9.396], [9.405, 0.626, 7.935], [9.842, 5.492, 12.82], [9.504, 4.924, 10.268], [9.169, 3.607, 6.18], [5.308, 5.463, 5.221], [5.97, 3.794, 13.111], [9.401, 8.09, 13.377], [10.094, 6.686, 13.959], [5.998, 8.355, 11.431], [7.286, 8.563, 7.813], [1.901, 3.538, 7.462], [8.446, 1.23, 15.066], [7.466, 10.172, 9.825], [2.054, 4.34, 8.838], [9.018, 10.456, 9.35], [2.744, 9.677, 9.689], [4.008, 9.13, 7.302], [3.631, 4.77, 9.059], [6.119, 5.39, 7.654], [0.86, 5.498, 8.722], [3.354, 1.096, 11.242], [7.896, 9.825, 12.437], [3.455, 10.267, 8.297], [9.154, 2.113, 13.872], [2.619, 10.102, 11.306], [6.698, 5.622, 6.102], [3.082, 10.198, 5.14], [9.099, 10.242, 14.761], [2.336, 0.606, 7.473], [8.284, 9.144, 13.896], [7.866, 4.524, 5.755], [9.712, 0.558, 10.631], [9.377, 0.523, 6.308], [7.292, 7.122, 5.746], [1.704, 3.716, 5.859], [3.676, 7.601, 5.006], [1.979, 0.696, 5.879], [3.281, 8.96, 12.263], [9.109, 6.027, 15.037], [3.804, 6.419, 7.186], [4.608, 0.813, 8.82], [5.201, 4.069, 11.749], [5.715, 0.473, 11.4], [8.884, 2.026, 5.856], [8.414, 7.812, 8.723], [9.402, 3.874, 7.765], [4.685, 5.792, 8.377], [0.396, 0.261, 5.731], [1.857, 3.26, 10.042], [3.604, 4.025, 12.066], [2.661, 4.949, 5.296], [9.754, 5.168, 8.67], [0.123, 4.007, 5.498], [1.47, 5.243, 11.505], [6.77, 9.789, 11.248], [5.851, 5.537, 11.288], [7.634, 7.173, 10.013], [7.172, 8.71, 6.179], [10.452, 5.796, 11.32], [5.314, 2.892, 10.565], [8.358, 9.813, 5.81], [4.127, 9.036, 5.685], [3.829, 6.07, 5.603], [2.122, 2.226, 5.303], [6.123, 6.975, 10.566], [4.754, 1.364, 10.418], [5.762, 9.239, 5.513], [9.538, 8.891, 9.162], [9.207, 4.379, 17.408], [7.498, 3.326, 17.437], [6.265, 6.753, 16.984], [3.858, 9.437, 21.459], [0.357, 5.556, 22.939], [2.106, 1.6, 22.562], [3.057, 7.859, 13.925], [7.354, 4.193, 21.469], [5.648, 5.783, 18.8], [2.107, 6.852, 22.567], [9.097, 5.603, 20.987], [7.359, 8.001, 22.994], [9.094, 0.352, 20.976], [0.356, 7.998, 22.99], [3.76, 9.74, 19.272], [0.356, 4.19, 21.464], [7.345, 9.669, 19.357], [1.172, 10.349, 12.038], [7.169, 1.625, 18.568], [5.609, 8.322, 21.178], [4.085, 2.67, 15.528], [2.105, 5.602, 20.984], [3.811, 9.076, 15.292], [0.344, 8.401, 17.802], [7.354, 2.748, 22.992], [7.356, 9.439, 21.459], [9.103, 3.076, 21.175], [9.185, 5.812, 18.93], [9.106, 8.322, 21.175], [0.355, 9.438, 21.46], [7.351, 0.306, 22.933], [0.392, 4.487, 19.309], [7.444, 8.259, 17.734], [0.342, 9.757, 19.364], [9.102, 1.602, 22.561], [5.605, 3.076, 21.178], [2.058, 0.563, 18.773], [5.608, 5.605, 20.985], [0.544, 3.363, 15.493], [7.05, 8.517, 14.71], [0.489, 3.342, 17.53], [4.1, 1.68, 18.644], [3.858, 0.303, 22.932], [2.108, 3.073, 21.172], [0.357, 2.746, 22.984], [8.998, 0.554, 18.78], [5.604, 0.353, 20.974], [3.857, 7.997, 22.989], [7.428, 4.426, 19.256], [2.107, 8.323, 21.175], [7.358, 6.978, 19.262], [5.608, 6.852, 22.572], [4.043, 6.985, 18.682], [3.773, 3.279, 17.497], [5.604, 1.599, 22.562], [1.83, 9.837, 17.282], [3.883, 4.482, 19.317], [0.348, 0.305, 22.932], [5.542, 0.285, 18.895], [9.068, 9.638, 17.428], [2.232, 5.993, 18.846], [2.174, 4.545, 17.403], [4.425, 6.543, 14.031], [2.078, 1.997, 17.21], [7.353, 5.556, 22.949], [9.105, 6.853, 22.571], [3.853, 2.745, 22.991], [3.856, 4.189, 21.466], [2.103, 0.35, 20.979], [1.924, 7.283, 17.27], [3.856, 5.555, 22.941], [0.406, 7.016, 19.286], [5.75, 9.562, 17.298], [10.34, 1.516, 12.19], [5.663, 9.81, 15.354], [8.85, 1.776, 16.592], [1.145, 7.106, 14.195], [2.037, 1.916, 14.786], [9.312, 4.017, 14.7], [5.606, 4.172, 17.395], [5.873, 2.701, 14.644], [1.314, 2.766, 12.618], [0.033, 7.325, 11.028], [9.182, 7.195, 17.43], [10.234, 9.096, 11.47], [6.494, 5.998, 14.775], [0.152, 1.732, 18.787], [3.543, 8.542, 17.347], [7.355, 3.783, 15.46]]}, "structure_after_r2SCAN": {"cell_angstrom": [10.5, 10.5, 28.0], "elements": "O O Si O O O O Si O O O Si O O O Si O Si Si O O O O O O O Si O Si Si O O O Si O O Si O Si O Si O O O O Si O O Si O Si O O O O Si O O Si O O Si Si O O Si Si O Si Si O O O Hf O Hf O Hf Hf Hf Hf Hf O O O O O Hf O O O O O O O Hf O Hf O Hf O Hf O O Hf O Hf O Hf O O O Hf O O O O Hf O O O O O Hf O Hf Hf O O O Hf O Hf O O O O Hf O Hf O O O O O Mg Mg O O Pr Mg O Mg O O O Mg Pr O Mg O", "tags": "01110110011110011111010011011001010100000110011000001100011110110000110111122212122222121112121122212221112212111122212212121121121111112222212111111111111111111", "positions_angstrom": [[8.967, 6.445, 8.049], [6.99, 1.093, 14.777], [2.17, 3.732, 11.547], [5.019, 7.066, 9.312], [9.405, 0.626, 7.935], [10.011, 5.55, 12.76], [9.538, 4.925, 10.271], [9.169, 3.607, 6.18], [5.308, 5.463, 5.221], [6.139, 3.876, 12.926], [9.494, 8.197, 13.165], [10.167, 6.819, 13.84], [5.974, 8.449, 11.346], [7.286, 8.563, 7.813], [1.901, 3.538, 7.462], [8.621, 1.366, 14.869], [7.464, 10.229, 9.773], [2.059, 4.343, 8.836], [9.023, 10.461, 9.34], [2.751, 9.679, 9.679], [4.008, 9.13, 7.302], [3.627, 4.793, 9.069], [6.119, 5.39, 7.654], [0.86, 5.498, 8.722], [3.392, 1.124, 11.214], [7.859, 9.913, 12.391], [3.455, 10.267, 8.297], [9.27, 2.246, 13.66], [2.678, 10.125, 11.285], [6.698, 5.622, 6.102], [3.082, 10.198, 5.14], [9.31, 10.388, 14.538], [2.336, 0.606, 7.473], [8.429, 9.262, 13.776], [7.866, 4.524, 5.755], [9.765, 0.528, 10.606], [9.377, 0.523, 6.308], [7.292, 7.122, 5.746], [1.704, 3.716, 5.859], [3.676, 7.601, 5.006], [1.979, 0.696, 5.879], [3.355, 8.991, 12.224], [9.101, 6.188, 14.848], [3.804, 6.419, 7.186], [4.608, 0.813, 8.82], [5.255, 4.121, 11.646], [5.762, 0.593, 11.374], [8.884, 2.026, 5.856], [8.414, 7.812, 8.723], [9.402, 3.874, 7.765], [4.685, 5.792, 8.377], [0.396, 0.261, 5.731], [1.907, 3.217, 10.005], [3.682, 4.0, 12.054], [2.661, 4.949, 5.296], [9.754, 5.168, 8.67], [0.123, 4.007, 5.498], [1.583, 5.226, 11.399], [6.766, 9.872, 11.198], [5.8, 5.617, 11.188], [7.635, 7.198, 10.017], [7.172, 8.71, 6.179], [10.578, 5.802, 11.236], [5.318, 2.957, 10.442], [8.358, 9.813, 5.81], [4.127, 9.036, 5.685], [3.829, 6.07, 5.603], [2.122, 2.226, 5.303], [6.094, 7.057, 10.503], [4.773, 1.423, 10.374], [5.762, 9.239, 5.513], [9.536, 8.892, 9.16], [9.419, 4.646, 17.175], [7.715, 3.606, 17.205], [6.424, 7.084, 16.777], [4.101, 9.79, 21.176], [0.6, 5.909, 22.656], [2.348, 1.954, 22.279], [3.136, 7.98, 13.936], [7.596, 4.546, 21.186], [5.877, 6.118, 18.546], [2.349, 7.206, 22.284], [9.339, 5.957, 20.704], [7.601, 8.354, 22.711], [9.337, 0.706, 20.693], [0.599, 8.352, 22.707], [3.969, 10.083, 18.985], [0.599, 4.543, 21.181], [7.592, 9.991, 19.064], [1.24, 10.368, 12.01], [7.385, 1.953, 18.354], [5.852, 8.676, 20.895], [4.32, 2.836, 15.322], [2.348, 5.956, 20.701], [3.98, 9.339, 15.103], [0.585, 8.726, 17.503], [7.596, 3.101, 22.709], [7.598, 9.792, 21.176], [9.345, 3.43, 20.892], [9.414, 6.14, 18.642], [9.348, 8.676, 20.892], [0.598, 9.791, 21.178], [7.593, 0.659, 22.65], [0.654, 4.852, 19.033], [7.678, 8.576, 17.435], [0.603, 10.088, 19.069], [9.344, 1.956, 22.278], [5.847, 3.43, 20.895], [2.283, 0.887, 18.509], [5.85, 5.958, 20.702], [0.7, 3.524, 15.278], [7.279, 8.639, 14.71], [0.747, 3.687, 17.278], [4.389, 2.026, 18.375], [4.1, 0.656, 22.649], [2.35, 3.427, 20.89], [0.599, 3.1, 22.702], [9.231, 0.867, 18.484], [5.846, 0.707, 20.691], [4.099, 8.351, 22.706], [7.631, 4.764, 18.989], [2.349, 8.677, 20.892], [7.615, 7.314, 18.975], [5.85, 7.205, 22.289], [4.264, 7.32, 18.492], [4.026, 3.614, 17.231], [5.847, 1.952, 22.279], [2.025, 10.236, 16.95], [4.124, 4.806, 19.033], [0.591, 0.659, 22.649], [5.787, 0.617, 18.626], [9.319, 9.931, 17.157], [2.468, 6.326, 18.56], [2.432, 4.902, 17.088], [4.486, 6.666, 13.994], [2.336, 2.36, 17.045], [7.596, 5.91, 22.666], [9.348, 7.207, 22.288], [4.096, 3.099, 22.708], [4.099, 4.543, 21.183], [2.346, 0.704, 20.696], [2.208, 7.651, 16.981], [4.099, 5.909, 22.658], [0.646, 7.359, 18.979], [5.943, 9.845, 17.064], [10.439, 1.517, 12.124], [5.833, 9.972, 15.128], [8.99, 1.948, 16.378], [1.19, 7.254, 14.143], [2.267, 1.994, 14.694], [9.488, 4.144, 14.396], [5.848, 4.544, 17.063], [6.083, 2.788, 14.435], [1.409, 2.754, 12.566], [0.168, 7.318, 10.9], [9.428, 7.49, 17.122], [10.381, 9.092, 11.334], [6.605, 6.094, 14.714], [0.354, 2.072, 18.502], [3.821, 8.893, 17.172], [7.551, 3.91, 15.219]]}, "notes_on_the_results": {"known_limit": "Where our DFT code holds a lanthanide's 4f shell in the core, it uses pslibrary's PAW files with an added f projector. That projector was set by agreement with VASP, so a repeat in VASP isn't wholly independent. "}, "run_times": ["melt and quench of 2 cells with the learned potential PET-MAD, 64 runs (161 atoms): 2,188 to 4,863 s each on 4 vCPUs (AMD EPYC, Intel Xeon).", "r²SCAN relaxation in our DFT code, 128 runs (161 atoms): 121 to 919 s each on 16 vCPUs (AMD EPYC, Intel Xeon).", "HSE06 single point in our DFT code, 4 runs (161 atoms): 596 to 662 s each on 16 vCPUs (AMD EPYC)."]}